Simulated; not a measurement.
{"formula": "C7H6S5", "space_group": "P-1", "property": "electric field gradients and quadrupole couplings", "method": {"name": "r²SCAN+rVV10", "program": "dft", "known_error": "In our tests on 74 crystals, 83 quadrupole couplings of various elements lay typically 10% from the measured ones, and within 25% four times in five, though small ones can be far off."}, "notes": ["The gradients are for atoms at rest. Vzz is the tensor's principal value of largest size. A coupling is the size of eQVzz/h, for the isotope's tabulated quadrupole moment Q (Stone, IAEA, INDC(NDS)-0833, 2021). A site's number counts its element's sites in the structure's order.", "Our tests had no ²H. Where water or a CH₃, NH₃ or NH₄ group turns, a measured coupling is an average, and can be far smaller."], "caution": "Some of these results are doubtful; see the notes after them.", "structure": {"cell": {"a": 6.812, "b": 7.021, "c": 10.442, "alpha": 86.42, "beta": 83.53, "gamma": 72.87}, "sites": [["C", "2i", 0.1559, 0.4474, 0.2248], ["C", "2i", 0.2205, 0.225, 0.2337], ["C", "2i", 0.2343, 0.125, 0.348], ["C", "2i", 0.227, 0.0311, 0.5908], ["C", "2i", 0.2715, 0.1214, 0.1086], ["C", "2i", 0.2786, 0.7611, 0.7746], ["C", "2i", 0.2901, 0.8552, 0.5299], ["H", "2i", 0.0276, 0.5015, 0.1645], ["H", "2i", 0.1088, 0.5165, 0.3185], ["H", "2i", 0.1352, 0.1618, 0.0545], ["H", "2i", 0.2833, 0.5005, 0.1781], ["H", "2i", 0.3246, 0.9592, 0.119], ["H", "2i", 0.3911, 0.172, 0.0493], ["S", "2i", 0.1752, 0.2489, 0.4968], ["S", "2i", 0.2031, 0.0203, 0.7574], ["S", "2i", 0.2924, 0.6383, 0.9144], ["S", "2i", 0.3146, 0.8603, 0.3627], ["S", "2i", 0.3382, 0.6421, 0.6276]], "relaxed_in": "r²SCAN+rVV10", "starting_structure": "a measured one from the Crystallography Open Database"}, "values": {"sites": {"C1": {"Vzz_1e21_V_per_m2": 0.81, "asymmetry": 0.07}, "C2": {"Vzz_1e21_V_per_m2": 1.78, "asymmetry": 0.12}, "C3": {"Vzz_1e21_V_per_m2": 3.18, "asymmetry": 0.17}, "C4": {"Vzz_1e21_V_per_m2": 1.44, "asymmetry": 0.07}, "C5": {"Vzz_1e21_V_per_m2": 0.85, "asymmetry": 0.09}, "C6": {"Vzz_1e21_V_per_m2": -1.9, "asymmetry": 0.08}, "C7": {"Vzz_1e21_V_per_m2": 1.46, "asymmetry": 0.08}, "H1": {"Vzz_1e21_V_per_m2": 2.68, "asymmetry": 0.04, "isotope": "2H", "quadrupole_coupling_size_MHz": 0.185, "highest_NQR_line_MHz": 0.141}, "H2": {"Vzz_1e21_V_per_m2": 2.79, "asymmetry": 0.06, "isotope": "2H", "quadrupole_coupling_size_MHz": 0.193, "highest_NQR_line_MHz": 0.148}, "H3": {"Vzz_1e21_V_per_m2": 2.68, "asymmetry": 0.03, "isotope": "2H", "quadrupole_coupling_size_MHz": 0.185, "highest_NQR_line_MHz": 0.141}, "H4": {"Vzz_1e21_V_per_m2": 2.68, "asymmetry": 0.02, "isotope": "2H", "quadrupole_coupling_size_MHz": 0.185, "highest_NQR_line_MHz": 0.14}, "H5": {"Vzz_1e21_V_per_m2": 2.79, "asymmetry": 0.06, "isotope": "2H", "quadrupole_coupling_size_MHz": 0.193, "highest_NQR_line_MHz": 0.147}, "H6": {"Vzz_1e21_V_per_m2": 2.7, "asymmetry": 0.04, "isotope": "2H", "quadrupole_coupling_size_MHz": 0.187, "highest_NQR_line_MHz": 0.142}, "S1": {"Vzz_1e21_V_per_m2": -23.1, "asymmetry": 0.83, "Vzz_axis": "along a", "isotope": "33S", "quadrupole_coupling_size_MHz": 38.7, "highest_NQR_line_MHz": 21.4}, "S2": {"Vzz_1e21_V_per_m2": 19.2, "asymmetry": 0.82, "Vzz_axis": "at 40° to its shortest bond (to C)", "isotope": "33S", "quadrupole_coupling_size_MHz": 32.2, "highest_NQR_line_MHz": 17.8}, "S3": {"Vzz_1e21_V_per_m2": -18.3, "asymmetry": 0.96, "Vzz_axis": "at 90° to its shortest bond (to C)", "isotope": "33S", "quadrupole_coupling_size_MHz": 30.8, "highest_NQR_line_MHz": 17.6}, "S4": {"Vzz_1e21_V_per_m2": -23.2, "asymmetry": 0.82, "Vzz_axis": "along a", "isotope": "33S", "quadrupole_coupling_size_MHz": 39.0, "highest_NQR_line_MHz": 21.6}, "S5": {"Vzz_1e21_V_per_m2": 19.0, "asymmetry": 0.82, "Vzz_axis": "at 41° to its shortest bond (to C)", "isotope": "33S", "quadrupole_coupling_size_MHz": 31.9, "highest_NQR_line_MHz": 17.7}}}, "ground_state": {"method": "r²SCAN+rVV10", "program": "dft", "energy_above_hull_meV_per_atom": 206, "magnetic_order": "none"}, "notes_on_the_results": {"notes": ["By Löwdin's projections, S1's p orbital along the axis of Vzz holds 1.76 electrons, and the two across it 1.12 each on average; S2's p orbital along the axis of Vzz holds 0.91 electrons, and the two across it 1.49 each on average; S4's p orbital along the axis of Vzz holds 1.76 electrons, and the two across it 1.12 each on average. These counts move charge from anions to cations, so they compare only between sites with like neighbours, and to about 0.03 electron. In our tests such counts followed large changes of a gradient, but not always those of about 10%.", "Where the asymmetry is near 1, Vzz's sign and axis say little.", "The remaining notes are on the crystal's structure and ground state.", "Its volume ends 6% smaller than in the measured structure from which it began. The calculation leaves out thermal and zero-point expansion.", "In our tests on crystals of molecules, so narrow a gap in r²SCAN+rVV10 was typically 25 to 40% narrower than HSE06's, which may itself be too narrow."]}, "run_times": {"this_property": ["r²SCAN+rVV10 single point with electric field gradients (36 atoms, 90 k-points): 16 s on 16 vCPUs (AMD EPYC).", "r²SCAN+rVV10 single point (36 atoms, 90 k-points): 27 s on 16 vCPUs (AMD EPYC).", "Together these used 11 vCPU-minutes."]}}